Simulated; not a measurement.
{"formula": "Pd2PtSb", "space_group": "F-43m", "property": "Mössbauer parameters", "of": {"nucleus": "121Sb"}, "method": {"name": "r²SCAN", "program": "dft", "known_error": "In our tests its isomer shifts missed 16 measured ones by 0.5 mm/s on average, and its quadrupole couplings missed 83 measured ones of various elements, three of them Sb's, by 10% in the median."}, "notes": ["The parameters are for atoms at rest. Velocities are for the γ ray of 37.13 keV.", "The isomer shift is against InSb, from the density at the nucleus by a straight line that is fitted to the measured shifts of 16 sites. In our tests that line put InSb itself at +0.47 mm/s, and not at zero. How well it ranks similar crystals hasn't been tested.", "The values leave out spin–orbit coupling."], "values": {"sites": {"Sb": {"isomer_shift_mm_per_s": 1.61, "quadrupole_coupling_mm_per_s": 0}}}, "structure": {"cell": {"a": 6.404}, "sites": [["Pd", "4a", 0, 0, 0], ["Pd", "4c", 0.25, 0.25, 0.25], ["Pt", "4b", 0.5, 0.5, 0.5], ["Sb", "4d", 0.75, 0.75, 0.75]], "relaxed_in": "r²SCAN", "starting_structure": "a calculated one from the Open Quantum Materials Database"}, "ground_state": {"method": "r²SCAN", "program": "dft", "energy_above_hull_meV_per_atom": 78, "magnetic_order": "none"}, "notes_on_the_results": {"notes": ["By Löwdin's projections, Sb's valence shell holds 1.57 s and 3.29 p electrons. These counts move charge from anions to cations, so they compare only between sites with like neighbours, and to about 0.03 electron. In a few test crystals an s electron was worth about −19 mm/s of shift, and a p electron +1."]}, "run_times": {"this_property": ["r²SCAN single point with electric field gradients, 2 runs (4 atoms): 9 s (18×18×18 k-mesh) and 21 s (25×25×25 k-mesh) on 4 vCPUs (AMD EPYC).", "r²SCAN single point (4 atoms, 15×15×15 k-mesh): 9 s on 4 vCPUs (AMD EPYC).", "Together these used 2.6 vCPU-minutes."]}}